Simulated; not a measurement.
{"formula": "Ir2VGa", "space_group": "P4/mmm", "property": "altermagnetism and spin splitting", "method": {"name": "r²SCAN", "program": "dft", "known_error": "Its classing of a given order agreed with a second analysis for all 137 antiferromagnets in our tests, so it is as sure as the calculated order and structure."}, "notes": ["In the calculated order, spins are opposed in half of the V–V pairs at 2.82 Å and in half at 3.99 Å. The real crystal's pattern can be another.", "The values leave out spin–orbit coupling.", "The remaining notes are on the crystal's structure and ground state.", "r²SCAN can give a metal moments that are too large, or that the real one lacks, and can choose the wrong order."], "caution": "The crystal's structure or ground state is in some doubt; see the notes after the results.", "structure": {"cell": {"a": 2.822, "c": 6.927}, "sites": [["Ir", "2g", 0, 0, 0.2513], ["V", "1c", 0.5, 0.5, 0], ["Ga", "1d", 0.5, 0.5, 0.5]], "relaxed_in": "r²SCAN", "starting_structure": "a calculated one from the Alexandria database"}, "values": {"is_altermagnet": false, "largest_spin_moment_within_a_sphere_μB": 0.7}, "ground_state": {"method": "r²SCAN", "program": "dft", "energy_above_hull_meV_per_atom": 7, "magnetic_order": "antiferromagnetic"}, "notes_on_the_results": {"notes": ["It isn't an altermagnet, since a translation takes one spin's atoms to the other's, which makes the two spins' bands the same at every k-point. None of the orders that were searched is one.", "The remaining notes are on the crystal's structure and ground state.", "In its magnetic order, a distortion shifts atoms by up to 0.03 Å, which is averaged out in the structure that is given."]}}